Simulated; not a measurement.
{"formula": "Y4Pd12Ga", "space_group": "Im-3m", "property": "optical response and colour of a metal", "method": {"name": "r²SCAN", "program": "dft", "known_error": "In our tests on 21 metals, its reflectance near 633 nm missed the measured one by 4 percentage points in the median, but by 19 to 28 in copper, TiN and AuAl₂, and in an earlier test by 38 in VN."}, "notes": ["The spectrum is that of independent particles, without local fields or spin–orbit coupling. The free electrons' damping isn't calculated, but taken as 0.1 eV. The transitions between bands are smeared by 0.1 eV, and their lifetimes, which would smooth peaks and dips, are left out.", "A reflectance is a flat surface's at normal incidence, and the colour is that of its mirror reflection in daylight. They and ε are means over polarisations. The film is free-standing and has that mean ε, and the sunlight is AM1.5G. The sphere is far smaller than the wavelength, and a value for a range is a mean over photon energy. The dip is the lowest clear local minimum from 390 to 750 nm, and its place is only rough.", "The lowest plasmon is taken as the first energy at which ε₁ rises through zero with an ε₂ under 2, or under 5 if that zero is sharp. The strongest peak of energy loss can lie far higher. Over 8 eV ε₁ often grazes zero, so the plasmon can be many eV wide, and another zero could have counted. Its energy hasn't been tested against measurement."], "structure": {"cell": {"a": 8.392}, "sites": [["Y", "8c", 0.25, 0.25, 0.25], ["Pd", "12d", 0.25, 0, 0.5], ["Pd", "12e", 0.2859, 0, 0], ["Ga", "2a", 0, 0, 0]], "relaxed_in": "r²SCAN", "starting_structure": "a calculated one from the Alexandria database"}, "values": {"unscreened_plasma_energy_of_free_electrons_eV": 3.25, "lowest_plasmon_eV": 10.11, "interband_onset_eV": null, "reflectance_percent": {"450 nm": 54, "550 nm": 56, "633 nm": 55, "650 nm": 54}, "permittivity_at_633_nm": {"ε1": 7.4, "ε2": 27}, "dip_in_reflectance": {"wavelength_nm": 700, "reflectance_percent": 52}, "interband_ε2": {"0.5 eV": 24, "0.75 eV": 11, "1 eV": 29, "1.25 eV": 37, "1.5 eV": 28, "2 eV": 27, "3 eV": 14, "5 eV": 7.2}, "colour_CIELAB": {"L*": 80, "a*": -2, "b*": 2, "C*": 3}, "sunlight_absorbed_by_an_opaque_piece_percent": 45, "daylight_through_a_10_nm_film_percent": 17, "absorption_of_a_small_sphere_in_water_um2_per_um3": {"400 to 700 nm": 13, "700 to 1350 nm": 3.8}, "mean_interband_ε2_from_800_to_2500_nm": 26}, "ground_state": {"method": "r²SCAN", "program": "dft", "energy_above_hull_meV_per_atom": 0, "magnetic_order": "none"}, "notes_on_the_results": {"notes": ["The mean ε₁ first rises through zero at 0.61 eV, but with an ε₂ of 19 that is too damped to count as a plasmon. The lowest zero that is sharp, or has little loss, is the plasmon at 10.11 eV.", "Up to 8 eV, the mean ε₂ of the transitions between bands has local peaks of 25 at 0.5 eV and 40 at 1.3 eV. It is already over 1 at 0.3 eV, the lowest energy that is looked at, so no onset is given. A clear window, in which it stays under 1 just above the plasmon, is looked for only where the plasmon lies under 5 eV.", "The absorption of a small sphere of it in water has no strong, clear peak between 0.5 and 5 eV, but rises to 74 μm² per μm³ by 5 eV. The sphere's plasmon needs ε₁ near −3.5 and a small ε₂."]}, "run_times": {"this_property": ["r²SCAN single point with independent-particle optics (17 atoms, 6×6×6 k-mesh, 304 bands, k·p interpolation between the k-points): 2.5 min on 4 vCPUs (AMD EPYC)."]}}